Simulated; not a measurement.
{"property": "adsorption energy", "adsorbate": "Ti(NMe2)4", "adsorbate_name": "tetrakis(dimethylamido)titanium", "adsorbate_formula": "C8H24N4Ti", "surface": "Mo(110), with half a layer of O in threefold hollows (2×1)", "series": ["Adsorption of compounds of Ti on Mo(110), with half a layer of O in threefold hollows (2×1), changing the ligands", "Adsorption of the compounds M(NMe2)4 on Mo(110), with half a layer of O in threefold hollows (2×1), changing the central atom M", "Adsorption of Ti(NMe2)4 on metals with adsorbed O, changing the metal, with its usual cover of O", "Adsorption of Ti(NMe2)4 on the metals, nitrides and oxides that meet in selective deposition, changing the surface"], "definition": "The energy of the slab with one adsorbate, less those of the relaxed clean slab and the free adsorbate, so that a negative one means binding. It has no zero-point, thermal or spin–orbit term.", "method": "Plane-wave PAW DFT, with a dipole correction and Gaussian smearing of 0.2 eV, extrapolated to none. r²SCAN+rVV10 relaxed the slabs at a cutoff of 570 eV with a Γ-centred 3×3 mesh. rev-vdW-DF2 and vdW-DF2 each relaxed the lowest structure and its references again, with no search of its own (so a looser form may be lower in it) and with the slab scaled to its own lattice, at 510 eV (570 for vdW-DF2). The free adsorbate is in a box, at Γ with 0.01 eV of smearing, relaxed from a conformer that the learned potential OrbMol chose. The DFT code's cutoffs are the middle of a smooth edge, and its single points have its search for lower electronic states. The slab's runs have no spin, and that with the adsorbate was tested for a magnetic state.", "slab": "The slab was cut from the bulk crystal, with 4 atomic layers. The lowest 2 are held at the bulk's places. Its cell has 64 Mo and 8 O, and one adsorbate on one side, which is 0.89 per nm².", "search": "The learned potential PET-MAD with D3 and another learned potential proposed poses from 240 starts and 48 further moves. DFT took a few steps in 13 trials, and went on to relax 3. The search was for the whole molecule, and didn't look for its reactions, whose products may lie much lower. Starts were put in contact, so a barrier may lie between the gas and a structure here.", "known_errors": "This sort of face wasn't checked against measurements. On others r²SCAN+rVV10 mostly bound small adsorbates too strongly, with mean errors of 23% for atoms, radicals and CO on bare metals, 31% for other molecules there and 41% on bare conducting compounds. Against the RPA on its own structures, on Cu, Ru, Mo and TiN, r²SCAN+rVV10 bound molecules more strongly by 0.42 eV on average (44%, in 38 cases), and atoms and radicals by 0.45 eV (12%, in 17). rev-vdW-DF2 did so by 21% and 13%. In 70 random cases, two searches that were at least as thorough as this one differed by over 0.05 eV in five (by up to 1.2 eV, or about 50%), and in a sixth only one of them found a minimum with the molecule whole. So a lower structure is missed in a few per cent or more. In 25 cases, 1.3 to 2 times the area moved the energy by 0.02 eV on average (1%), and 0.19 at most. On ten metallic faces two more held layers moved CO's and O's energies by 0.06 eV on average (2%), and by 0.13 at most.", "notes": ["The pattern of O is borrowed from W(110)."], "adsorption_energy_eV": {"r²SCAN+rVV10": -2.24, "rev-vdW-DF2": -1.72, "vdW-DF2": -1.12}, "agreement": "The 3 functionals agree on the sign. They span 1.12 eV, or 50% of r²SCAN+rVV10's value.", "lower_product_from_another_start": {"about": "So in r²SCAN+rVV10 the whole adsorbate is at best metastable. The barrier to this wasn't calculated and may be high, and other products may lie lower.", "binding": "It is split into C6H18N3Ti (bonded to the surface's Mo and O) and C2H6N (bonded to the surface's Mo). Within the adsorbate 1 Ti–N bond opened.", "energy_from_the_same_zero_eV": {"r²SCAN+rVV10": -3.03, "rev-vdW-DF2": -2.51, "vdW-DF2": -1.64}}, "log10_of_the_desorption_rate_per_s": {"about": "Only an estimate, which takes the binding energy for the barrier. Its prefactor of 1e16 per second is assumed, and could be off by two or three powers of ten. Each 0.1 eV of error in the energy is about another, and r²SCAN+rVV10 mostly binds too strongly, so the true rate is probably higher, and may lie outside the range. A reaction may come first.", "150 °C": {"r²SCAN+rVV10": -11, "range_over_the_functionals": [-11, 3]}, "300 °C": {"r²SCAN+rVV10": -4, "range_over_the_functionals": [-4, 6]}}, "in_r²SCAN+rVV10": {"geometry": {"about": "A bond here is a distance within 0.4 Å of the sum of two covalent radii, or 0.3 Å with H.", "binding": "Its Ti is bonded to 2 O of the surface; 2 of its N are each bonded to 1 Mo of the surface.", "bonds_to_the_surface": {"adsorbate Ti (which had bonds to 4 N) to surface O (which had bonds to 3 Mo)": {"ang": [2.07, 2.3], "bond_index_ICOBI": [0.37, 0.22]}, "adsorbate N (which had bonds to 2 C and 1 Ti) to surface Mo (which had 1 O among its neighbours)": {"ang": [2.35], "bond_index_ICOBI": [0.38]}, "adsorbate N (which had bonds to 2 C and 1 Ti) to surface Mo (which had 2 O among its neighbours)": {"ang": [2.39], "bond_index_ICOBI": [0.34]}}, "height_of_its_lowest_N_over_the_outermost_O_ang": 1.23, "its_most_changed_bonds_free_and_adsorbed_ang": {"Ti–N": [[1.913, 2.248], [1.913, 2.168], [1.913, 1.926], [1.913, 1.92]], "C–N": [[1.442, 1.473], [1.442, 1.472], [1.447, 1.474], [1.447, 1.467]]}, "largest_move_in_the_slab_but_for_H_ang": {"Mo": 0.2}, "shortest_distance_to_its_periodic_images_ang": 3.76}, "parts_of_the_energy_eV": {"straining_the_slab": 0.62, "straining_the_adsorbate": 2.68, "between_its_periodic_images_without_the_slab": -0.02, "joining_the_two_in_those_shapes": -5.52}, "rVV10's_term_within_the_whole_eV": -1.32, "bader_charges_e": {"net_on_the_adsorbate's_atoms": 0.26, "at_its_closest_bonds_before_and_after": {"adsorbate Ti (which had bonds to 4 N)": [2.07, 2.14], "surface O (which had bonds to 3 Mo)": [-1.09, -1.2], "surface Mo (which had 1 O among its neighbours)": [0.37, 0.57], "adsorbate N (which had bonds to 2 C and 1 Ti)": [-1.22, -1.17]}}, "dipole_of_the_free_adsorbate_debye": 0.01, "work_function_clean_and_covered_eV": [5.17, 3.57], "d_band_centre_of_the_clean_site_from_the_fermi_level_eV": {"Mo": -0.37}, "structure": {"about": "In Å, from the slab's nearest atom, with z along the outward normal.", "cell_ang": [[10.891, 0.0, 0.0], [-3.63, 10.268, 0.0], [0.0, 0.0, 32.0]], "adsorbate": ["Ti -0.61 1.01 1.70", "C -2.59 3.19 2.39", "N -1.46 2.37 2.76", "C -0.86 2.91 3.98", "H -3.38 3.13 3.16", "H -2.31 4.24 2.27", "H -3.03 2.87 1.45", "H -0.59 3.96 3.83", "H 0.03 2.36 4.26", "H -1.57 2.87 4.82", "C 2.44 1.15 1.69", "N 1.29 1.90 1.15", "C 1.41 3.26 1.68", "H 3.39 1.65 1.48", "H 2.35 1.07 2.79", "H 2.48 0.14 1.28", "H 0.55 3.87 1.40", "H 2.34 3.75 1.34", "H 1.47 3.24 2.78", "C -0.57 -0.15 4.48", "N -0.02 -0.12 3.14", "C 0.91 -1.22 2.97", "H -1.39 0.56 4.59", "H 0.20 0.08 5.23", "H -0.95 -1.15 4.71", "H 1.20 -1.36 1.94", "H 1.81 -1.08 3.59", "H 0.44 -2.16 3.30", "C -3.46 -0.01 1.78", "N -2.22 -0.45 1.13", "C -1.94 -1.79 1.70", "H -3.80 0.94 1.37", "H -4.27 -0.73 1.68", "H -3.27 0.13 2.86", "H -0.97 -2.17 1.37", "H -1.93 -1.74 2.79", "H -2.73 -2.50 1.41"], "nearest_atoms_of_the_slab": ["O 0.00 0.00 0.00", "O 4.47 2.66 -0.12", "O -1.06 2.49 -0.01", "Mo -1.59 -0.79 -1.11", "O 0.83 -2.54 -0.13", "Mo 0.53 1.73 -1.11", "O 3.55 5.20 -0.13", "O -5.60 0.06 -0.16", "O -4.68 -2.52 -0.12", "O -1.92 5.17 -0.10", "Mo 2.10 4.39 -1.32", "Mo 3.06 1.78 -1.30", "Mo -0.51 4.21 -1.23", "Mo -3.23 -3.44 -1.26", "Mo -4.16 -0.89 -1.26", "Mo -0.64 -3.32 -1.33", "Mo 1.32 -0.90 -1.27", "Mo -5.02 1.69 -1.27", "Mo -2.43 1.80 -1.36", "Mo 3.89 -0.79 -1.33", "Mo -3.33 4.36 -1.31", "Mo 4.97 4.26 -1.26"]}}, "as_the_other_functionals_relaxed_it": {"rev-vdW-DF2": {"lattice_longer_by_percent": 0.1, "bond_from_its_Ti_to_O_ang": 2.08}, "vdW-DF2": {"lattice_longer_by_percent": 2.7, "binding": "Its Ti is bonded to 1 O of the surface; 2 of its N are each bonded to 1 Mo of the surface.", "bond_from_its_Ti_to_O_ang": 2.04}}, "orbital_levels_from_the_vacuum_eV": {"about": "An empty level within 1.2 eV of the vacuum is left out.", "r²SCAN+rVV10": {"free_adsorbate": {"highest_filled": -4.76, "lowest_empty": -1.29}}}, "runs_below": "They are those on the slab with its adsorbate, and any that ran out of memory. The references' had like inputs, and are left out with their warnings. The first steps were stopped after six on purpose, which the DFT code can call a failure.", "run_times": ["run in the DFT code that needed more memory, 12 runs: 79 to 507 s each on 8 vCPUs (AMD EPYC, Intel Xeon).", "relaxations with a learned potential, and not DFT (109 atoms): 47 s on one shared H100.", "search for poses with the learned potential PET-MAD-S 1.6.0 and D3 (109 atoms): 1,141 s on 16 vCPUs (Intel Xeon).", "r²SCAN+rVV10 first steps from several poses in the DFT code, 4 runs (109 atoms): 603 to 4,710 s each on 16 vCPUs (AMD EPYC, Intel Xeon).", "r²SCAN+rVV10 relaxation, 3 runs (109 atoms): 452 to 1,360 s each on 16 vCPUs (AMD EPYC, Intel Xeon).", "r²SCAN+rVV10 single point (109 atoms): 1,339 s on 32 vCPUs (Intel Xeon).", "r²SCAN+rVV10 single point (109 atoms): 275 s on 16 vCPUs (AMD EPYC).", "rev-vdW-DF2 relaxation, 2 runs (109 atoms): 886 to 3,838 s each on 8 vCPUs (AMD EPYC, Intel Xeon).", "rev-vdW-DF2 single point, 2 runs (109 atoms): 173 to 298 s each on 16 vCPUs (AMD EPYC, Intel Xeon).", "vdW-DF2 relaxation, 2 runs (109 atoms): 723 to 944 s each on 16 vCPUs (Intel Xeon).", "vdW-DF2 single point, 2 runs (109 atoms): 90 to 92 s each on 16 vCPUs (AMD EPYC)."]}